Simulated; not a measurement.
{"formula": "AgMgInSe3", "space_group": "Cm", "property": "dielectric response", "method": {"name": "r²SCAN perturbation theory for the field, and r²SCAN+rVV10 finite displacements for the vibrations, at 0 K", "program": "dft"}, "notes": ["In our tests on crystals that have gaps under 1.5 eV and no Pb or Bi, the electronic permittivity was up to 40% off.", "The indices and the reflectance, at normal incidence, hold well below the gap and above the vibrations, and the polarisability is by Clausius and Mossotti's relation. A single permittivity is a mean over directions, and the single index and the reflectance follow from the mean electronic permittivity. The principal indices are listed lowest first, and the birefringence is their spread.", "Tensors have x along a and y in the plane of a and b, and a Born tensor is that of the atom at its site's listed position, with a row for each direction of the field. An element's sites are numbered in the structure's order.", "The listed frequencies are harmonic, at Γ and transverse, with each degenerate set given once. Stability away from Γ wasn't calculated.", "The static permittivity is for a cell that keeps its shape, so it leaves out any part from a piezoelectric strain.", "The remaining notes are on the crystal's structure and ground state.", "r²SCAN+rVV10 puts Cu's and Ag's filled d levels too high, so such a compound's gap is typically 0.6 to 1.1 eV too narrow, and can close."], "caution": "Some of these results are doubtful; see the notes after them.", "structure": {"cell": {"a": 14.105, "b": 4.231, "c": 6.042, "beta": 115.62}, "sites": [["Ag", "2a", 0, 0, 0], ["Mg", "2a", 0.3367, 0, 0.3397], ["In", "2a", 0.6652, 0, 0.652], ["Se", "2a", 0.1716, 0, 0.9194], ["Se", "2a", 0.4973, 0, 0.2547], ["Se", "2a", 0.8312, 0, 0.5721]], "relaxed_in": "r²SCAN+rVV10", "starting_structure": "a calculated one, made by putting other elements into a structure from the Materials Project or the Crystallography Open Database and relaxing it with the learned potential PET-OMat"}, "values": {"static_permittivity": 9.06, "electronic_permittivity": 6.38, "ionic_permittivity": 2.68, "refractive_index": 2.53, "principal_refractive_indices": [2.495, 2.529, 2.552], "birefringence": 0.057, "reflectance_below_the_gap": 0.187, "electronic_polarisability_Å3_per_formula_unit": 24.9, "static_permittivity_tensor": [[8.62, 0, 0.01], [0, 9.75, 0], [0.01, 0, 8.8]], "electronic_permittivity_tensor": [[6.23, 0, 0.02], [0, 6.51, 0], [0.02, 0, 6.39]], "born_charges_e": [{"site": "Ag", "mean": 1.15, "tensor": [[1.08, 0, 0.02], [0, 1.2, 0], [-0.02, 0, 1.19]]}, {"site": "Mg", "mean": 1.96, "tensor": [[2.04, 0, -0.33], [0, 1.81, 0], [0.23, 0, 2.03]]}, {"site": "In", "mean": 2.75, "tensor": [[2.66, 0, -0.05], [0, 3.06, 0], [0.3, 0, 2.53]]}, {"site": "Se1", "mean": -2.05, "tensor": [[-1.36, 0, 0.03], [0, -2.65, 0], [-0.26, 0, -2.14]]}, {"site": "Se2", "mean": -1.85, "tensor": [[-2.22, 0, -0.09], [0, -1.52, 0], [-0.35, 0, -1.81]]}, {"site": "Se3", "mean": -1.96, "tensor": [[-2.2, 0, 0.43], [0, -1.9, 0], [0.11, 0, -1.78]]}], "infrared_active_frequencies_cm-1": [28, 57, 61, 69, 131, 135, 147, 151, 179, 183, 208, 225, 262, 284, 301], "permittivity_that_each_adds": [0.02, 0.06, 0.11, 0.03, 0.16, 0.14, 0.09, 0.31, 0.03, 0.4, 0.25, 0.24, 0.33, 0.23, 0.27], "other_optical_frequencies_cm-1": [], "highest_polar_longitudinal_frequency_cm-1": 323}, "ground_state": {"method": "r²SCAN+rVV10", "program": "dft", "energy_above_hull_meV_per_atom": 26, "magnetic_order": "none"}, "notes_on_the_results": {"notes": ["The least direct gap is only 0.70 eV in r²SCAN, whose gaps are usually too narrow, so the electronic permittivity and the figures that follow from it may be too large. In our tests r²SCAN's ε∞ was 7% above measurement in GaAs, but 29% in Cu₂O, whose band edge has d states.", "Of the 2.68 that the ions add to the mean permittivity, 0.40 comes from the vibration at 183 cm⁻¹ (kinetic energy 67% Se and 32% In), 0.33 from that at 262 cm⁻¹ (80% Mg and 20% Se) and 0.31 from that at 151 cm⁻¹ (66% Se and 32% Ag). The lowest vibration that adds 0.1 or more is at 61 cm⁻¹ (56% Se, 29% In and 15% Mg), and adds 0.11. The polar vibrations' mean frequency, weighted by what each adds and taken over inverse squares, is 157 cm⁻¹. That leaves out those under 61 cm⁻¹, which together add only 0.08.", "The lowest optical vibration's kinetic energy is 45% Ag, 37% Se and 14% In, and the highest one's 83% Mg and 17% Se."], "on_the_method": {"known_error": "In our tests against measurements, in r²SCAN, electronic permittivities over 5, in transition metals' compounds, were typically 16% too high (12 crystals), and static ones under 20 in those compounds were 13% off (10, mostly measured at room temperature)."}}, "run_times": {"this_property": ["r²SCAN+rVV10 finite-difference Γ-point phonons with their ground state (6 atoms, 243 k-points): 2.0 min on 16 vCPUs (AMD EPYC).", "r²SCAN DFPT permittivity and Born charges with their ground state (6 atoms, 243 k-points, further k-points of its own for the field's response): 55 s on 16 vCPUs (AMD EPYC).", "Together these used 47 vCPU-minutes."]}}